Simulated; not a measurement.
{"formula": "CoInTaS3", "space_group": "P2_1/m", "property": "electronic permittivity and Born charges", "method": {"name": "HSE06 perturbation theory, with the ions held, on the structure from r²SCAN, in its magnetic order", "program": "dft", "known_error": "In our tests of HSE06 on 15 magnetic insulators, beside four in which it gave no value or didn't finish, the electronic permittivity was typically 6% from the measured one, and no crystal's mean error was much over 10%, except in two compounds of Eu, whose values were 20 and 51% too high, but no tested crystal had a moment on a 4d or 5d metal."}, "notes": ["HSE06, or a U, can also open a gap in a crystal that is really a metal, and an insulator's response then doesn't apply to it.", "The indices and the reflectance, at normal incidence, hold well below the gap and above the vibrations, and the polarisability is by Clausius and Mossotti's relation. A single permittivity is a mean over directions, and the single index and the reflectance follow from the mean electronic permittivity. The principal indices are listed lowest first, and the birefringence is their spread.", "Tensors have x along a and y in the plane of a and b, and a Born tensor is that of the atom at its site's listed position, with a row for each direction of the field. An element's sites are numbered in the structure's order.", "The structure's stability wasn't tested in HSE06.", "The remaining notes are on the crystal's structure and ground state.", "Without a U, r²SCAN can turn an insulating sulfide or selenide with moments into a metal, as r²SCAN did GaV₄S₈ in our tests, though most such metals had no gap in HSE06 either.", "r²SCAN can give a metal moments that are too large, or that the real one lacks, and can choose the wrong order.", "r²SCAN puts the magnetic metals Cr, Fe and Co too low in energy beside many of their compounds, so this crystal's energy above the hull may be too high."], "caution": "Some of these results are doubtful; see the notes after them.", "values": {"electronic_permittivity": 12.4, "refractive_index": 3.53, "principal_refractive_indices": [3.054, 3.365, 4.08], "birefringence": 1.027, "reflectance_below_the_gap": 0.311, "electronic_polarisability_Å3_per_formula_unit": 23.0, "electronic_permittivity_tensor": [[9.8, 0, 0.85], [0, 16.6, 0], [0.85, 0, 10.8]], "born_charges_e": [{"site": "Co", "mean": -0.63, "tensor": [[-0.25, 0, -0.29], [0, -1.16, 0], [-0.37, 0, -0.49]]}, {"site": "In", "mean": 2.55, "tensor": [[3.78, 0, -0.74], [0, 2.27, 0], [-0.78, 0, 1.62]]}, {"site": "Ta", "mean": 3.35, "tensor": [[1.95, 0, 0.82], [0, 4.36, 0], [1.29, 0, 3.73]]}, {"site": "S1", "mean": -1.52, "tensor": [[-1.81, 0, -0.22], [0, -1.79, 0], [-0.17, 0, -0.96]]}, {"site": "S2", "mean": -2.8, "tensor": [[-2.34, 0, 0.13], [0, -3.3, 0], [-0.02, 0, -2.75]]}, {"site": "S3", "mean": -0.95, "tensor": [[-1.34, 0, 0.29], [0, -0.37, 0], [0.06, 0, -1.15]]}]}, "structure": {"cell": {"a": 7.926, "b": 3.448, "c": 9.951, "beta": 116.52}, "sites": [["Co", "2e", 0.0793, 0.25, 0.1065], ["In", "2e", 0.322, 0.25, 0.7952], ["Ta", "2e", 0.712, 0.25, 0.6767], ["S", "2e", 0.0742, 0.25, 0.3306], ["S", "2e", 0.552, 0.25, 0.3849], ["S", "2e", 0.764, 0.25, 0.9326]], "relaxed_in": "r²SCAN", "starting_structure": "a calculated one from the Alexandria database"}, "ground_state": {"method": "r²SCAN", "program": "dft", "energy_above_hull_meV_per_atom": 104, "magnetic_order": "ferromagnetic", "kind_of_order_is_decided_in_this_method": false}, "notes_on_the_results": {"notes": ["Those differ slightly, which adds to the error of any difference between the runs, and can by itself fail a check.", "The field's first k-mesh was too coarse, so HSE06's response is from a finer one.", "The crystal has no gap in r²SCAN, and a separate run found one of 0.06 eV in HSE06. That gap is without spin–orbit coupling, which could narrow or close it.", "Where the gap without exact exchange is narrow or closed, as it is here, HSE06's electronic permittivity can be far off.", "The remaining notes are on the crystal's structure and ground state.", "The crystal's relaxation moved far from the starting structure.", "The magnetic order is undecided, since the lowest states are too close to rank with confidence."]}, "run_times": {"this_property": ["HSE06 single point (12 atoms, 40 k-points, spin-polarised): 55 s on 16 vCPUs (Intel Xeon).", "HSE06 DFPT permittivity and Born charges with their ground state (12 atoms, 40 k-points, spin-polarised): 1.8 h on 32 vCPUs (Intel Xeon).", "PBEsol+U single point, 12 runs (12 atoms, spin-polarised): from 7 s (24 k-points, light settings) to 23 s (40 k-points) on 4 vCPUs (Intel Xeon), summing to 2.9 min.", "PBEsol+U single point (12 atoms, 360 k-points, spin-polarised): 39 s on 16 vCPUs (Intel Xeon).", "PBEsol+U search for the lowest filling of the orbitals, 2 runs (12 atoms, 15 k-points, spin-polarised, light settings): 10 to 47 s each on 4 vCPUs (Intel Xeon).", "PBEsol+U single point with band energies, 3 runs (12 atoms, 360 k-points, spin-polarised): from 19 s (bands at 45 k-points) to 34 s (bands at 15 k-points) on 16 vCPUs (Intel Xeon), summing to 84 s.", "HSE06 DFPT permittivity and Born charges with their ground state (12 atoms, 150 k-points, further k-points of its own for the field's response, spin-polarised): 49 min on 32 vCPUs (Intel Xeon).", "Together these used 83 vCPU-hours."]}}